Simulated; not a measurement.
{"formula": "LaVF6", "space_group": "Fm-3m", "property": "magnetic ground state among collinear orders", "method": {"name": "r²SCAN+U (U = 1 eV on V)", "program": "dft", "known_error": "On oxides and halides with a U in our tests, it told rightly whether a magnet has a net moment or is an antiferromagnet in 158 of 184, missed measured ordered moments by 0.3 μB on average, and gave an order to 10 of 11 that really have none. Its competing phases and elements may have used one too. Put on one zero, their energies agreed within 0.13 meV per atom in nine of ten, but about one magnetic run in fifty ended in another state."}, "notes": ["The moments are spins alone, and a site's is that within a sphere whose radius is about 0.4 of its atom's shortest bond.", "In our tests on five chlorides and bromides, the gap in r²SCAN with a U was up to 1.5 eV too narrow. We have tested no fluoride, whose gap may be several eV too narrow."], "caution": "Some of these results are doubtful; see the notes after them.", "values": {"magnetic_order": "ferromagnetic", "kind_of_order_is_decided_in_this_method": false, "net_moment_μB_per_formula_unit": 2.0, "magnetisation_T": 0.15, "site_moments_μB": {"V": 1.55}, "list_of_orders": [{"order": "spins opposed in half of the V–V pairs at 6.04 Å", "energy_meV_per_magnetic_atom": -0.2}, {"order": "spins opposed in 2/3 of the V–V pairs at 6.04 Å", "energy_meV_per_magnetic_atom": -0.2}, {"order": "parallel spins", "energy_meV_per_magnetic_atom": 0}, {"order": "no moments", "energy_meV_per_magnetic_atom": 2202}]}, "structure": {"cell": {"a": 8.547}, "sites": [["La", "4a", 0, 0, 0], ["V", "4b", 0.5, 0.5, 0.5], ["F", "24e", 0.2728, 0, 0]], "relaxed_in": "r²SCAN+U (U = 1 eV on V)", "starting_structure": "a calculated one from the Alexandria database"}, "ground_state": {"method": "r²SCAN+U", "program": "dft", "energy_above_hull_meV_per_atom": 93}, "notes_on_the_results": {"notes": ["By their coarse meshes of k-points, the list's energies can be several meV off.", "The lowest orders that were compared lie within 1 meV per magnetic atom of each other, so in this method the crystal would order only below about 10 K, if at all, unless other pairs of spins couple more strongly.", "The magnetic order is undecided, since the lowest states are too close to rank with confidence. One of them has opposed spins and no net moment, and the values are for another.", "No state is clearly lower than this one, of those found from four collinear starts. The list's distances and energies, per V, are from rougher runs with fewer k-points, on the structure relaxed from parallel spins. With the full k-points, and relaxed only where that promised a gain, the best other state lies 0.2 meV per V lower. That is so slight that parallel spins are shown by convention. The gap depends on the order: in r²SCAN+U and on the same k-points, another state, with opposed spins and no net moment, has a gap that is 0.09 eV wider. In the list, the state at +2202 is a metal.", "The electrons with a U may settle in several states, and this is the lowest that a search found in this cell. The orbitals with a U have less symmetry than the starting structure, and the atoms were free to follow. A run that starts from free atoms' orbitals, with high parallel spins, ends instead in a metal. That lies 70 meV per atom above the lowest state that a search of the orbitals finds, with both on a starting guess that a learned potential had relaxed and DFT hadn't."]}}